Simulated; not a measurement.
{"formula": "CsRbSe3", "space_group": "Cmc2_1", "property": "effective masses", "method": {"name": "r²SCAN+rVV10 without spin–orbit coupling or phonons, as the bare bands' conductivity masses, averaged over each edge's carriers at 300 K", "program": "The DFT code and BoltzTraP2 26.3.1", "known_error": "We have no test on bands as narrow as its holes', whose masses depend strongly on the functional, and whose real carriers often hop as small polarons, while in our tests the electrons' masses of 12 semiconductors were 8% off HSE06's."}, "notes": ["A carrier's mass is the harmonic mean over directions.", "The distance to the next band is the least at one k-point, among the states within 0.1 eV of the edge.", "Coordinates of k are in the reciprocal axes of the conventional cell."], "caution": "The crystal's structure or ground state is in some doubt; see the notes after the results.", "values": {"electron_mass_mₑ": 0.55, "electron_masses_by_direction_mₑ": {"along a": 0.3, "along c": 0.54, "along b": 3.7}, "electron_density_of_states_mass_mₑ": 0.84, "effective_density_of_conduction_states_at_300_K_per_cm3": 1.9e+19, "conduction_bottom_at": "zone-boundary point k = (0, 1, 0)", "distance_to_the_next_conduction_band_eV": 0.9, "hole_mass_mₑ": 3.3, "hole_masses_by_direction_mₑ": {"along c": 2.0, "along a": 2.9, "along b": 20}, "hole_density_of_states_mass_mₑ": 5.2, "effective_density_of_valence_states_at_300_K_per_cm3": 3e+20, "valence_top_at": "near k = (0.61, 0, 0)", "distance_to_the_next_valence_band_eV": 0.0}, "structure": {"cell": {"a": 8.02, "b": 10.935, "c": 7.973}, "sites": [["Cs", "4a", 0, 0.0692, 0], ["Rb", "4a", 0, 0.4014, 0.2182], ["Se", "4a", 0, 0.2882, 0.6657], ["Se", "8b", 0.2313, 0.3331, 0.8427]], "relaxed_in": "r²SCAN+rVV10", "starting_structure": "a calculated one, made by putting other elements into a structure from the Materials Project or the Crystallography Open Database and relaxing it with the learned potential PET-OMat"}, "ground_state": {"method": "r²SCAN+rVV10", "program": "dft", "energy_above_hull_meV_per_atom": 0, "magnetic_order": "none"}, "notes_on_the_results": {"notes": ["The remaining notes are on the crystal's structure and ground state.", "Learned potentials relaxed some other structures of this formula and put them higher, and DFT didn't calculate them, so one may still be lower.", "At its size, the gap in r²SCAN+rVV10 is typically 20 to 40% too narrow, by our tests, and can be under half the real one."]}, "run_times": {"this_property": ["r²SCAN+rVV10 single point with band energies, 2 runs (10 atoms, 32 k-points): 13 s (bands at 1 k-point) and 38 s (bands at 32 k-points) on 4 vCPUs (Intel Xeon).", "r²SCAN+rVV10 single point with band energies, 5 runs (10 atoms, 32 k-points): from 11 s (bands at 243 k-points) to 70 s (bands at 320 k-points) on 16 vCPUs, summing to 2.9 min.", "BoltzTraP2, band interpolation and Boltzmann transport (10 atoms, 3 bands, 692 irreducible k-points): 12 s on 4 vCPUs (AMD EPYC).", "Together these used 51 vCPU-minutes."]}}